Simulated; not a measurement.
{"formula": "RuP4", "space_group": "P-1", "property": "point defect", "of": {"defect": "N on P's site", "site": ["P", "2i", 0.273, 0.4272, 0.4508]}, "method": {"name": "HSE06 supercell at one k-point, with the atoms held where r²SCAN left them after a search in PBEsol, and corrected for its size", "program": "VASP 6.6.1, with our DFT code for the band gap and the permittivities, and pydefect 0.10.1 for the correction"}, "notes": ["This method has missed carriers that trap themselves on low-spin Co in its oxides, so it may miss one on Ru here, and a level near a band edge may in truth be deeper.", "An electron that might trap itself beside it wasn't sought. Only the nearest neighbours are listed, so longer bonds may be left out.", "The remaining notes are on the crystal's structure and ground state.", "The gap in r²SCAN is typically 20 to 30% too narrow, by our tests."], "caution": "Some of these results are doubtful; see the notes after them.", "values": {"host_band_gap_eV": 1.93, "stable_charges": [0, -1], "transition_levels": [{"charges": "0/-1", "above_valence_band_eV": 1.58, "below_conduction_band_eV": 0.35}]}, "structure": {"cell": {"a": 4.732, "b": 7.17, "c": 7.548, "alpha": 111.1, "beta": 90.37, "gamma": 100.52}, "sites": [["Ru", "1a", 0, 0, 0], ["Ru", "2i", 0.0587, 0.6265, 0.3291], ["P", "2i", 0.1787, 0.1616, 0.7849], ["P", "2i", 0.2059, 0.7042, 0.8759], ["P", "2i", 0.273, 0.4272, 0.4508], ["P", "2i", 0.3409, 0.914, 0.5625], ["P", "2i", 0.3912, 0.1691, 0.2316], ["P", "2i", 0.4016, 0.6317, 0.0993]], "relaxed_in": "r²SCAN", "starting_structure": "a measured one from the Crystallography Open Database"}, "ground_state": {"method": "r²SCAN", "program": "our DFT code", "energy_above_hull_meV_per_atom": 0, "magnetic_order": "none"}, "notes_on_the_results": {"notes": ["Charges from +2 to −2 were calculated, in a supercell of 75 atoms whose images lie 10.2 Å apart. There, at one mean-value k-point, away from Γ, VASP relaxed 19 defect structures with PBEsol, and then, with r²SCAN, the best at each charge that the defect held. A relaxation stops, often at its first step in the second functional, once it is predicted to gain under 4 meV more in the first or 8 meV in the second, and that gain is counted. One that runs out of steps may have up to 50 meV left. The size correction (after Kumagai and Oba) uses a static permittivity of 17.8 to 19.6 by axis. Of three sites it is on the one that is lowest at a charge of 0, by 0.35 and 0.42 eV in PBEsol. Its other charges were started only there, and on another site its levels may differ. Of the six sites that P has, only three were calculated.", "VASP then ran HSE06 on five of the defect's structures and on the perfect cell, with the atoms held. Those are the states that were stable in r²SCAN or might become so, and the hybrid hasn't tested any other charge. The valence-band top is the perfect cell's highest level, moved by r²SCAN's step from its k-point to the true top, and the gap of 1.9 eV is HSE06's by our DFT code.", "As the Fermi level rises through the gap, the defect's charge goes from 0 to −1. (0/−1) lies 1.58 eV above the valence-band top and 0.35 eV below the conduction-band bottom. No positive state was found to be stable in the gap (though the crossing (+2/0) lies only 0.01 eV inside the valence band).", "Counting from the valence-band top, the study from r²SCAN's energies, in the same gap, has (+2/+1) at 0.13 eV; (+1/0) at 0.23 eV; (0/−1) at 1.60 eV. Not all of that study's levels are settled.", "At a charge of 0, it has 2 P at 1.71 to 1.78 Å and 1 Ru at 2.38 Å, where P had 2 P at 2.16 to 2.20 Å and 2 Ru at 2.32 to 2.38 Å (of which 1 Ru is now 2.69 Å away), and lies 0.3 Å off the site. At a charge of −1, with one unpaired electron and 64% of the atoms' spin on one Ru, it has 2 P at 1.69 to 1.74 Å and 1 Ru at 2.36 Å, where P had 2 P at 2.16 to 2.20 Å and 2 Ru at 2.32 to 2.38 Å (of which 1 Ru is now 2.93 Å away), and lies 0.5 Å off the site."], "on_the_method": {"known_error": "This sort of defect wasn't checked systematically, but donors' levels deeper than 0.1 eV were 0.3 eV from measured ones on average, and anion vacancies' 0.5 eV."}}, "run_times": {"this_property": ["Our DFT code, r²SCAN single point (15 atoms, 45 k-points): 9 s on 4 vCPUs (AMD EPYC).", "Our DFT code, HSE06 single point with band energies (15 atoms, 72 k-points, bands at 8 k-points): 4.9 min on 16 vCPUs (AMD EPYC).", "Our DFT code, r²SCAN single point with band energies (15 atoms, 96 k-points, bands at 4 k-points): 10 s on 16 vCPUs (Intel Xeon).", "Our DFT code, r²SCAN DFPT Γ-point phonons, permittivity and Born charges with their ground state (15 atoms, 72 k-points, 240-point k-mesh for the density and further k-points of its own for the field's response): 2.2 min on 16 vCPUs (AMD EPYC).", "pydefect, finite-size charge corrections, 22 runs: 2 to 3 s each on 4 vCPUs (AMD EPYC), summing to 48 s.", "Its runs, timed or not, include those on the perfect crystal, and the semilocal search for the defect's structures."]}}